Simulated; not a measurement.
{"formula": "Tb2Ru3Ge5", "space_group": "Ibam", "property": "plasma frequency and Fermi velocity", "method": {"name": "r²SCAN", "program": "Our DFT code and BoltzTraP2 26.3.1", "known_error": "In our tests on 28 metals, its plasma frequencies missed the measured ones by 13% in the median and were mostly too high, most of all in the magnets Fe and FeSn, at 1.7 and 2.6 times the measured."}, "notes": ["BoltzTraP2 interpolated the bands from 13200 irreducible k-points. The sums over the Fermi surface are at 300 K, without spin–orbit coupling. The plasma frequency is Drude's, unscreened. All electrons are taken to have one mean free path λ, which isn't calculated. Correlations that make electrons heavier are left out.", "The remaining notes are on the crystal's structure and ground state.", "Tb is calculated as trivalent, with its 4f electrons held in the core, so their moment and levels are left out. Its PAW file is pslibrary's, regenerated with an added f projector that was set by agreement with VASP."], "caution": "Some of these results are doubtful; see the notes after them.", "structure": {"cell": {"a": 9.82, "b": 12.411, "c": 5.756}, "sites": [["Tb", "8j", 0.2312, 0.3614, 0], ["Ru", "4a", 0, 0, 0.25], ["Ru", "8j", 0.0922, 0.647, 0], ["Ge", "4b", 0.5, 0, 0.25], ["Ge", "8g", 0, 0.208, 0.25], ["Ge", "8j", 0.1739, 0.0891, 0]], "relaxed_in": "r²SCAN", "starting_structure": "a calculated one from the Open Quantum Materials Database"}, "values": {"plasma_frequency_eV": 1.45, "rms_fermi_velocity_1e5_m_per_s": 3.42, "resistivity_times_mean_free_path_1e-16_ohm_m2": 87.0, "lowest_plasma_frequency_eV": 0.81, "highest_plasma_frequency_eV": 1.92, "resistivity_times_mean_free_path_along_best_axis_1e-16_ohm_m2": 54.2, "resistivity_times_mean_free_path_along_worst_axis_1e-16_ohm_m2": 212}, "ground_state": {"method": "r²SCAN", "program": "our DFT code", "energy_above_hull_meV_per_atom": 0, "magnetic_order_without_4f_moments": "none"}, "notes_on_the_results": {"notes": ["The plasma frequency is 1.92 eV along c, 1.41 along a and 0.81 along b, with a root mean square of 1.45. On their own k-mesh, these sums have 0.12 states per eV and atom at the Fermi level.", "The resistivity times λ is 54.2 × 10⁻¹⁶ Ω m² along c, 88.2 along a and 212 along b, with a harmonic mean of 87.0.", "In this method it has few carriers, whose number rests on a slight overlap of the bands, so these figures are only rough.", "The remaining notes are on the crystal's structure and ground state.", "Learned potentials relaxed some other structures of this formula and put them higher, and DFT didn't calculate them, so one may still be lower."]}, "run_times": {"this_property": ["Our DFT code, r²SCAN single point with band energies, 33 runs (20 atoms, 144 k-points): from 21 s (bands at 51 k-points) to 2.9 min (bands at 943 k-points) on 16 vCPUs, summing to 64 min.", "BoltzTraP2, band interpolation and Boltzmann transport, 5 runs (20 atoms): from 4 s (8 bands, 51 irreducible k-points) to 26 s (8 bands, 1,926 irreducible k-points) on 4 vCPUs (AMD EPYC), summing to 44 s.", "BoltzTraP2, band interpolation and Boltzmann transport, 2 runs (20 atoms, 8 bands): 2.0 min (6,141 irreducible k-points) and 9.0 min (13,200 irreducible k-points) on 32 vCPUs.", "Together these used 23 vCPU-hours."]}}